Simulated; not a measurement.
{"material": "amorphous Si₆₆Zr₂₃Zn₁₁ oxide", "family": "silicate glasses and oxynitrides", "design": {"base": "Si", "second": "Zn", "second_percent": 11, "third": "Zr", "third_percent": 23, "fourth": null, "fourth_percent": 0, "nitrogen": 0}, "nominal_atomic_percent": {"O": 65.4, "Si": 22.84, "Zn": 3.81, "Zr": 7.96}, "method": "One cell of this glass, which learned potentials quenched from the melt and DFT then relaxed. One cell's values scatter about the glass's. Springs kept the hot anions from pairing. So fast a quench leaves more disorder than a real glass has, and the composition may really crystallise or unmix. VASP then calculated the cells in r²SCAN+rVV10 at one k-point, without spin. A cell counts as relaxed if no force is over 0.15 eV/Å. A learned potential proposes how the ions follow a strain or a field, and directions in which it slides are pinned. That can leave one cell's modulus a fifth too high. The moduli are Voigt's averages, an upper bound. Neighbours are counted within 1.32 times the cation's usual distance to its three nearest anions, and their means are over the cations. The mean bond length averages each kind of bond's median. The formation energy is from the elements' crystals and molecules, whose runs had their own cutoff and k-meshes, with no correction. The electrons' responses are plain r²SCAN's. The spectrum is of independent electrons on a finer mesh, with the empty bands raised by HSE06's shift. Tauc's line is fitted where α is 30,000 to 200,000 per cm, and no gap is given where it ends well below the cells' lowest transitions. The index is at 633 nm, from ε∞ in a finite field, with that spectrum's dispersion.", "check_against_measurements": {"summary": "Against measurements on dense films and bulk glasses of oxides and oxynitrides, this method's mean error, and its root-mean-square error in a change, were: density 1% low and 5% (45 cases); Young's modulus 18% low and 21% (29 cases); index 1% high and 3% (34 cases); dielectric constant κ 3% low and 37% (76 cases); Tauc gap 13% low and 23% (31 cases, and 1 with no value). Over amorphous materials of all sorts, they were 1% high and 2% for 50 bond lengths, and 1% high and 13% for 53 coordination numbers. No formation energy or thermal conductivity was compared.", "properties": {"density": {"bar": "met", "least_change_taken_as_resolved": "12%"}, "Young's modulus": {"bar": "missed, with an error in a change of 21% (23% among films), against a bar of 11% and 64% for predicting no change", "least_change_taken_as_resolved": "26%"}, "refractive index": {"bar": "missed, with an error in a change of 4.1% among films, against a bar of 3.5% and 19% for predicting no change", "least_change_taken_as_resolved": "7%"}, "dielectric constant κ": {"bar": "missed, with an error in a change of 37% (45% among films), against a bar of 15% and 90% for predicting no change", "least_change_taken_as_resolved": "57%"}, "Tauc gap": {"bar": "missed, with an error in a change of 23%, against a bar of 9% and 39% for predicting no change", "least_change_taken_as_resolved": "26%"}, "mean bond length": {"bar": "missed, with an error in a change of 2.7% among films, against a bar of 2% and 22% for predicting no change", "least_change_taken_as_resolved": "4%"}, "mean coordination number": {"bar": "missed, with an error in a change of 13% (15% among films), against a bar of 10% and 69% for predicting no change", "least_change_taken_as_resolved": "17%"}}}, "atoms_in_the_cell": {"O": 65, "Si": 23, "Zn": 3, "Zr": 8}, "density_g_per_cm3": 3.175, "youngs_modulus_gpa": 83.062, "mean_coordination": 4.353, "mean_bond_length_angstrom": 1.785, "formation_energy_ev_per_atom": -3.013, "static_dielectric_constant": 7.12, "refractive_index": 1.669, "tauc_gap_ev": 5.716, "bulk_modulus_gpa": 51.189, "shear_modulus_gpa": 33.777, "electronic_dielectric_constant": 2.733, "hse06_gap_between_levels_at_gamma_ev": 5.009, "failures": [], "structure_from_the_learned_potential": {"cubic_cell_side_angstrom": 11.161, "positions_angstrom": {"O": [[0.004, 5.135, 3.785], [7.983, 8.297, 2.845], [7.291, 4.847, 10.717], [9.976, 6.816, 6.877], [4.933, 3.61, 10.666], [2.721, 0.673, 3.216], [1.884, 9.379, 1.38], [1.212, 1.679, 10.551], [3.329, 3.339, 8.618], [0.798, 9.097, 3.821], [0.299, 0.084, 2.423], [8.416, 5.952, 4.115], [4.684, 10.223, 7.868], [3.109, 8.294, 8.648], [9.026, 3.607, 3.763], [8.446, 7.988, 0.198], [7.576, 6.973, 8.059], [3.76, 3.696, 3.41], [2.464, 6.144, 4.573], [10.891, 2.894, 7.074], [1.406, 6.29, 7.06], [4.979, 8.02, 6.635], [0.984, 0.662, 8.087], [5.248, 1.485, 8.524], [9.527, 0.715, 7.264], [9.064, 9.106, 7.669], [2.975, 5.359, 10.3], [5.977, 4.041, 1.806], [5.178, 3.42, 6.805], [10.117, 2.206, 0.69], [2.199, 5.208, 1.762], [6.184, 3.088, 4.235], [7.142, 2.275, 0.14], [4.338, 10.411, 1.892], [1.077, 6.809, 0.038], [5.561, 8.236, 9.397], [3.941, 5.719, 6.402], [0.92, 10.24, 9.991], [8.001, 8.036, 5.562], [8.284, 2.998, 6.72], [0.33, 7.983, 8.811], [3.291, 1.467, 6.724], [6.226, 8.702, 0.902], [0.678, 4.166, 11.075], [0.513, 8.803, 6.442], [6.576, 5.413, 6.184], [3.819, 8.636, 0.141], [9.322, 10.959, 9.903], [5.034, 1.666, 2.353], [9.667, 5.955, 10.088], [5.966, 7.158, 4.1], [9.573, 5.506, 1.802], [3.654, 8.059, 2.903], [3.189, 0.291, 9.665], [2.01, 3.922, 5.81], [2.92, 9.197, 5.427], [5.094, 5.309, 8.639], [0.921, 2.278, 4.202], [1.307, 2.514, 1.85], [8.138, 10.53, 1.261], [5.527, 10.618, 10.346], [4.95, 11.096, 4.429], [10.615, 8.726, 1.533], [1.123, 0.0, 5.491], [9.21, 2.538, 9.191]], "Si": [[7.564, 7.397, 4.153], [9.628, 5.03, 3.345], [1.783, 5.328, 0.246], [9.451, 2.305, 7.588], [7.789, 8.959, 1.363], [4.331, 0.397, 3.048], [0.52, 9.606, 2.311], [3.457, 9.087, 1.732], [4.092, 4.428, 9.59], [6.382, 3.703, 0.265], [4.248, 2.413, 7.619], [5.304, 5.037, 7.034], [1.267, 1.277, 2.967], [0.249, 7.411, 7.282], [8.564, 7.692, 7.06], [1.6, 0.504, 9.556], [2.356, 5.461, 6.065], [0.47, 2.638, 0.435], [1.34, 9.587, 5.271], [5.354, 9.052, 10.789], [4.694, 0.12, 9.137], [4.616, 8.549, 8.071], [5.213, 3.167, 2.96]], "Zn": [[7.727, 6.643, 9.864], [9.03, 4.209, 9.934], [3.987, 10.842, 5.984]], "Zr": [[10.118, 6.9, 0.576], [1.212, 1.911, 6.263], [1.839, 4.288, 3.51], [4.15, 7.505, 4.785], [1.807, 8.435, 10.1], [10.294, 10.425, 8.324], [8.635, 0.978, 0.118], [7.615, 3.964, 5.169]]}}, "structure_relaxed_by_dft": {"cubic_cell_side_angstrom": 11.095, "positions_angstrom": {"O": [[0.018, 5.142, 3.718], [7.966, 8.236, 2.806], [7.235, 4.837, 10.679], [9.878, 6.752, 6.827], [4.866, 3.617, 10.651], [2.693, 0.65, 3.231], [1.838, 9.319, 1.354], [1.203, 1.677, 10.505], [3.319, 3.334, 8.552], [0.744, 9.018, 3.795], [0.263, 0.086, 2.412], [8.376, 5.899, 4.065], [4.659, 10.18, 7.818], [3.086, 8.236, 8.556], [9.016, 3.558, 3.756], [8.367, 7.933, 0.138], [7.466, 6.91, 7.99], [3.765, 3.692, 3.479], [2.429, 6.117, 4.564], [10.828, 2.914, 7.132], [1.381, 6.257, 7.057], [4.994, 7.997, 6.563], [1.027, 0.66, 8.042], [5.261, 1.507, 8.458], [9.525, 0.69, 7.213], [8.966, 9.04, 7.637], [2.957, 5.388, 10.197], [5.955, 4.046, 1.844], [5.16, 3.432, 6.732], [10.044, 2.245, 0.713], [2.27, 5.169, 1.746], [6.19, 3.002, 4.237], [7.072, 2.266, 0.147], [4.284, 10.372, 1.82], [1.072, 6.783, 0.069], [5.535, 8.177, 9.334], [3.921, 5.719, 6.388], [0.955, 10.175, 9.943], [7.942, 7.999, 5.499], [8.215, 2.97, 6.764], [0.278, 7.949, 8.789], [3.286, 1.464, 6.657], [6.175, 8.637, 0.917], [0.686, 4.165, 11.017], [0.472, 8.757, 6.43], [6.563, 5.408, 6.095], [3.786, 8.584, 0.109], [9.36, 10.868, 9.851], [4.978, 1.671, 2.337], [9.613, 5.903, 9.952], [5.921, 7.08, 4.02], [9.493, 5.426, 1.731], [3.61, 8.007, 2.861], [3.219, 0.327, 9.645], [1.994, 3.899, 5.816], [2.877, 9.14, 5.396], [5.11, 5.284, 8.594], [0.894, 2.286, 4.205], [1.313, 2.508, 1.867], [8.093, 10.478, 1.22], [5.56, 10.559, 10.277], [4.943, 10.944, 4.367], [10.499, 8.674, 1.488], [1.076, 0.007, 5.45], [9.12, 2.445, 9.213]], "Si": [[7.516, 7.335, 4.098], [9.576, 4.99, 3.287], [1.801, 5.316, 0.249], [9.398, 2.26, 7.602], [7.754, 8.905, 1.332], [4.3, 0.381, 3.017], [0.472, 9.539, 2.284], [3.413, 9.039, 1.696], [4.076, 4.424, 9.528], [6.327, 3.696, 0.296], [4.245, 2.415, 7.548], [5.308, 5.045, 6.981], [1.237, 1.262, 2.986], [0.204, 7.356, 7.264], [8.467, 7.637, 7.004], [1.627, 0.508, 9.519], [2.337, 5.439, 6.061], [0.474, 2.642, 0.454], [1.293, 9.528, 5.239], [5.337, 8.998, 10.721], [4.713, 0.144, 9.086], [4.6, 8.503, 8.001], [5.198, 3.148, 2.982]], "Zn": [[7.628, 6.591, 9.794], [8.962, 4.151, 9.922], [3.965, 10.775, 5.936]], "Zr": [[10.04, 6.841, 0.511], [1.187, 1.912, 6.265], [1.839, 4.261, 3.49], [4.122, 7.466, 4.741], [1.815, 8.375, 10.046], [10.283, 10.302, 8.257], [8.6, 0.993, 0.072], [7.609, 3.911, 5.162]]}}, "run_times": ["melt and quench on the learned potential PET-MAD-S 1.6 (with VASP's single points, to correct its pressure), 6 runs (99 to 101 atoms): 6,332 to 6,980 s each on 4 vCPUs (AMD EPYC).", "r²SCAN+rVV10 relaxation in VASP, 6 runs (99 to 101 atoms): 484 to 3,423 s each on 16 vCPUs (AMD EPYC).", "r²SCAN response to a field in VASP, 4 runs (99 to 101 atoms): 1,276 to 2,604 s each on 16 vCPUs (AMD EPYC, Intel Xeon).", "r²SCAN+rVV10 force constants in VASP, 4 runs (99 to 101 atoms): 901 to 1,151 s each on 16 vCPUs (AMD EPYC, Intel Xeon).", "r²SCAN+rVV10 elastic constants in VASP, 6 runs (99 to 101 atoms): 1,491 to 2,845 s each on 16 vCPUs (AMD EPYC, Intel Xeon).", "HSE06 levels in VASP, 4 runs (99 to 101 atoms): 169 to 334 s each on 16 vCPUs (AMD EPYC, Intel Xeon).", "r²SCAN optical spectrum in VASP, 4 runs (99 to 101 atoms): 429 to 939 s each on 16 vCPUs (AMD EPYC, Intel Xeon).", "r²SCAN response to a field in VASP (again, by damped steps, as the Born charges had missed their sum rule), 2 runs (99 to 101 atoms): 1,734 to 1,912 s each on 16 vCPUs (Intel Xeon)."]}